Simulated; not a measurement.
{"molecule": "MoCl4(PMe3)2", "what": "How tetrachlorobis(trimethylphosphine)molybdenum ionises, takes up an electron and breaks into ions, in the gas", "formula": "C6H18Cl4MoP2", "ligands": {"PMe3": "trimethylphosphine"}, "about": "Each species is calculated as one molecule in vacuum, in its lowest form found. Molecules are chosen to fill series, and some have never been made.", "series": ["The ions of MoCl4L2 (L neutral), in the gas", "The ions of MoClₙ(PMe3)2, in the gas", "The ions of MoCl4(PMe3)ₙ, in the gas", "Ions by the loss of Cl from MoCl4L2 (L neutral), in the gas", "Ions by the loss of Cl from MoClₙ(PMe3)2, in the gas", "Ions by the loss of Cl from MoCl4(PMe3)ₙ, in the gas", "Ions by the loss of L from MoCl4L2 (L neutral), in the gas", "Ions by the loss of PMe3 from MoClₙ(PMe3)2, in the gas"], "method": {"program": "PySCF 2.15.1, with density fitting. Our own code converges most of its orbitals, by direct minimisation, moves the atoms, and does some of its sums in a faster order.", "structures": "Relaxed in ωB97X-D3(BJ) and def2-TZVP (def2-SVP on C and H past 12 atoms), with core potentials beyond Kr, and with diffuse s and p functions for an anion. Differences of its forces gave the harmonic vibrations. Hirshfeld's charges and spins rest on spherical, spin-restricted Hartree–Fock atoms in their ground configurations, with fractional fillings.", "search": "A neutral's shapes, conformers and spins were searched with the learned potential OrbMol-v2, and then with DFT. Each ion was relaxed in its likely spins, first in def2-SVP, from the neutral's structure, from forms that the potential proposed and, with up to 8 atoms, from stretched and bent ones. It's the lowest form that any start reached, even if its bonds changed. Other isomers weren't searched for, and may lie lower.", "energies": "Differences of single points on those structures, with all electrons and scalar relativity (X2C), in x2c-TZVPPall with diffuse s, p and d functions (on H, x2c-TZVPall with a diffuse s). Each electronic state is the lowest found in ωB97X-D3(BJ), and the other methods start from it. Open shells are unrestricted, and so is a singlet where that was found to lower it. The main method is ωB97M-V, whose VV10 term is added after convergence, and B2GP-PLYP is a double hybrid. Each species has the spin that is lowest in ωB97M-V, unless all three other functionals put another lower. PBE0, and r²SCAN more so, tend to spread a hole or an extra electron too widely, which makes such ions too stable. An anion counts only if it holds its electron, in ωB97M-V and at its own structure, since the energy of one that doesn't depends on the basis.", "shared_terms": "Every method's value includes the same spin–orbit shift, from two-component X2C with Boettger's screening, in a split-valence basis, with 30% exact and 70% non-collinear Slater exchange, whose spin part is scaled where a transition metal's spin would otherwise change. In tests that scaling itself lowered a state by up to 0.14 eV (2% of an ionisation energy), and which states had it isn't recorded. The shift can also miss much of a degenerate level's lowering, which matters most in small radicals of heavy metals. Adiabatic values and thresholds are for 0 K, with the same unscaled zero-point energies. Vertical ones have none. An affinity is positive where the anion lies below the neutral.", "neutrals_whose_search_was_refined_in_PBE0-D3(BJ)_in_dft": ["MoCl4(PMe3)2", "MoCl3(PMe3)2", "MoCl4(PMe3)", "PMe3"]}, "checks_against_measurements": ["On 24 measured vertical ionisation energies of transition metals' compounds (d⁰ and d¹⁰ halides and oxides, metallocenes and two carbonyls), ωB97M-V is off by a mean of 0.22 eV (2.3%), which passes the limit of 5% that was set beforehand, as do its trends. It had no case like this one, so this counts as unchecked.", "On 23 measured adiabatic ionisation energies of transition metals' compounds (small oxides, carbonyls, Cp compounds and three monofluorides), ωB97M-V is off by a mean of 0.22 eV (2.9%), which passes the limit of 5% that was set beforehand, as do its trends. It had no case like this one, so this counts as unchecked.", "On 36 measured adiabatic electron affinities of transition metals' compounds (mostly oxides and carbonyls, with only two halides), ωB97M-V is off by a mean of 0.20 eV (9.8%), which passes the limit of 12% that was set beforehand, as do its trends. It had no case like this one, so this counts as unchecked.", "On 14 measured vertical detachment energies (two thirds of them of metal halides' closed-shell anions), ωB97M-V is off by a mean of 0.13 eV (2.7%), but that is too few to judge. It gave no value for 1 more. Its mean signed error is -2.0%, and its largest is 0.22 eV. Its differences between related molecules are 17% off, and 5 of the 5 that are clearly not zero have the right sign. The other methods' mean errors are PBE0-D3(BJ) 11.1% on 14, r²SCAN-D4 15.0% on 14, B2GP-PLYP-D3(BJ) 5.4% on 14, CCSD(T) 1.2% on 14.", "On 16 measured thresholds of dissociative ionisation (of halomethanes, three hydrides and three carbonyls), ωB97M-V is off by a mean of 0.25 eV (2.1%), which passes the limit of 3% that was set beforehand, as do its trends. It had no case like this one, so this counts as unchecked.", "Vertical affinities and the other thresholds have no check of their own."], "check_of_the_search": "120 of these molecules, of up to 25 atoms, were drawn at random and calculated again from other starts, with twice the search. Of 63 main-group ones, 59 kept their ionisation energies and adiabatic affinity within 0.05 eV (about 0.5% of an ionisation energy), and in 1 a value changed by over 0.2 eV or only one search found the ion. Of 57 with a transition metal, 54 kept their ionisation energies and adiabatic affinity within 0.05 eV (about 0.5% of an ionisation energy), and in none a value changed by over 0.2 eV or only one search found the ion.", "check_in_a_second_code": "Psi4 1.11 repeated ωB97M-V's single points for 56 small molecules drawn at random, from its own first guess and with no search for the electronic state. Of 99 adiabatic ionisation energies and affinities, 88 agree within 0.02 eV (about 0.2% of an ionisation energy, or 1% of an affinity), and 9 differ by over 0.1 eV. In 8 of those Psi4's total energies are the higher, as they would be if it stopped in a higher state. The median difference is 0.3 meV. ", "doubts": ["Some of these results are doubtful; see the notes after them."], "ionisation": {"vertical_ionisation_energy": {"eV": {"ωB97M-V": 7.98, "PBE0-D3(BJ)": 7.63, "r²SCAN-D4": 7.34, "B2GP-PLYP-D3(BJ)": 7.49}, "agreement": "They agree on its sign, and span 0.64 eV (8% of ωB97M-V's).", "of_which_eV": {"spin–orbit": -0.01}}, "adiabatic_ionisation_energy": {"eV": {"ωB97M-V": 7.4, "PBE0-D3(BJ)": 7.14, "r²SCAN-D4": 7.04, "B2GP-PLYP-D3(BJ)": 6.99}, "agreement": "They agree on its sign, and span 0.41 eV (6% of ωB97M-V's).", "of_which_eV": {"zero-point": 0.05, "spin–orbit": 0.0}}, "the_ion's_relaxation_from_the_neutral's_structure_in_ωB97M-V_eV": -0.64, "the_orbital_that_is_emptied_in_ωB97M-V": {"percent_on": {"Mo 4d": 68, "Cl 3p": 27}, "rms_radius_Å": 1.7, "without_that_electron_it_is_a": "doublet"}}, "attachment": {"vertical_electron_affinity": {"eV": {"ωB97M-V": 2.52, "PBE0-D3(BJ)": 2.31, "r²SCAN-D4": 2.14, "B2GP-PLYP-D3(BJ)": 2.29}, "agreement": "They agree on its sign, and span 0.38 eV (15% of ωB97M-V's).", "of_which_eV": {"spin–orbit": -0.01}}, "adiabatic_electron_affinity": {"eV": {"ωB97M-V": 2.9, "PBE0-D3(BJ)": 2.63, "r²SCAN-D4": 2.52, "B2GP-PLYP-D3(BJ)": 2.62}, "agreement": "They agree on its sign, and span 0.38 eV (13% of ωB97M-V's).", "of_which_eV": {"zero-point": 0.04, "spin–orbit": -0.01}}, "anion's_vertical_detachment_energy": {"eV": {"ωB97M-V": 3.09, "PBE0-D3(BJ)": 2.84, "r²SCAN-D4": 2.65, "B2GP-PLYP-D3(BJ)": 2.83}, "agreement": "They agree on its sign, and span 0.44 eV (14% of ωB97M-V's).", "of_which_eV": {"spin–orbit": -0.01}}, "the_ion's_relaxation_from_the_neutral's_structure_in_ωB97M-V_eV": -0.35, "the_extra_electron's_orbital_in_the_relaxed_anion_in_ωB97M-V": {"percent_on": {"Mo 4d": 72, "Cl 3p": 24}, "rms_radius_Å": 1.6, "without_that_electron_it_is_a": "triplet"}}, "breaking": {"a_threshold_is": "The least energy that an electron has to bring, for two parts at rest in their lowest forms. An ion can appear later than that, since no barrier or rate of breaking is calculated, and attachment happens only at the molecule's resonances, which aren't calculated either. A negative threshold means that the step gives out energy. To break a bond into neutrals or an ion pair, an electron usually has to excite the molecule first, which can take several eV more than the energy given. Only the breaks that are listed were calculated, and another, such as one within a ligand or the loss of H2 or HX, may need less.", "breaks": [{"parts": [{"species": "MoCl3(PMe3)2", "name": "trichlorobis(trimethylphosphine)molybdenum", "spins": {"MoCl3(PMe3)2": "quartet", "MoCl3(PMe3)2⁺": "triplet", "MoCl3(PMe3)2⁻": "triplet"}, "in_ωB97M-V_eV": {"adiabatic ionisation energy": 6.1, "adiabatic electron affinity": 1.76}}, {"species": "Cl", "name": "chlorine atom", "spins": {"Cl": "doublet", "Cl⁺": "triplet", "Cl⁻": "singlet"}, "in_ωB97M-V_eV": {"adiabatic ionisation energy": 12.99, "adiabatic electron affinity": 3.59}}], "thresholds": [{"bond dissociation energy at 0 K": "MoCl4(PMe3)2 → MoCl3(PMe3)2 + Cl", "eV": {"ωB97M-V": 3.14, "PBE0-D3(BJ)": 3.2, "r²SCAN-D4": 3.35, "B2GP-PLYP-D3(BJ)": 3.32}, "agreement": "They agree on its sign, and span 0.21 eV (7% of ωB97M-V's).", "of_which_eV": {"zero-point": -0.05, "spin–orbit": -0.03}}, {"dissociative ionisation": "e⁻ + MoCl4(PMe3)2 → MoCl3(PMe3)2⁺ + Cl + 2 e⁻", "eV": {"ωB97M-V": 9.24, "PBE0-D3(BJ)": 9.12, "r²SCAN-D4": 9.18, "B2GP-PLYP-D3(BJ)": 9.16}, "agreement": "They agree on its sign, and span 0.12 eV (1% of ωB97M-V's).", "of_which_eV": {"zero-point": -0.04, "spin–orbit": -0.04}, "dissociation_energy_of_MoCl4(PMe3)2⁺_into_these_in_ωB97M-V_eV": 1.84}, {"dissociative ionisation": "e⁻ + MoCl4(PMe3)2 → MoCl3(PMe3)2 + Cl⁺ + 2 e⁻", "eV": {"ωB97M-V": 16.13, "PBE0-D3(BJ)": 16.17, "r²SCAN-D4": 16.38, "B2GP-PLYP-D3(BJ)": 16.2}, "agreement": "They agree on its sign, and span 0.25 eV (2% of ωB97M-V's).", "of_which_eV": {"zero-point": -0.05, "spin–orbit": -0.01}, "dissociation_energy_of_MoCl4(PMe3)2⁺_into_these_in_ωB97M-V_eV": 8.73}, {"dissociative attachment": "e⁻ + MoCl4(PMe3)2 → MoCl3(PMe3)2⁻ + Cl", "eV": {"ωB97M-V": 1.39, "PBE0-D3(BJ)": 1.57, "r²SCAN-D4": 1.68, "B2GP-PLYP-D3(BJ)": 1.53}, "agreement": "They agree on its sign, and span 0.29 eV (21% of ωB97M-V's).", "of_which_eV": {"zero-point": -0.07, "spin–orbit": -0.03}, "dissociation_energy_of_MoCl4(PMe3)2⁻_into_these_in_ωB97M-V_eV": 4.28}, {"dissociative attachment": "e⁻ + MoCl4(PMe3)2 → MoCl3(PMe3)2 + Cl⁻", "eV": {"ωB97M-V": -0.44, "PBE0-D3(BJ)": -0.32, "r²SCAN-D4": -0.22, "B2GP-PLYP-D3(BJ)": -0.19}, "agreement": "They agree on its sign, and span 0.25 eV (57% of ωB97M-V's).", "of_which_eV": {"zero-point": -0.05, "spin–orbit": 0.01}, "dissociation_energy_of_MoCl4(PMe3)2⁻_into_these_in_ωB97M-V_eV": 2.46}, {"ion pair": "e⁻ + MoCl4(PMe3)2 → MoCl3(PMe3)2⁺ + Cl⁻ + e⁻", "eV": {"ωB97M-V": 5.66, "PBE0-D3(BJ)": 5.6, "r²SCAN-D4": 5.61, "B2GP-PLYP-D3(BJ)": 5.65}, "agreement": "They agree on its sign, and span 0.06 eV (1% of ωB97M-V's).", "of_which_eV": {"zero-point": -0.04, "spin–orbit": 0.0}}]}, {"parts": [{"species": "MoCl4(PMe3)", "name": "tetrachloro(trimethylphosphine)molybdenum", "spins": {"MoCl4(PMe3)": "triplet", "MoCl4(PMe3)⁺": "doublet", "MoCl4(PMe3)⁻": "quartet"}, "in_ωB97M-V_eV": {"adiabatic ionisation energy": 8.17, "adiabatic electron affinity": 2.83}}, {"species": "PMe3", "name": "trimethylphosphine", "spins": {"PMe3": "singlet", "PMe3⁺": "doublet"}, "in_ωB97M-V_eV": {"adiabatic ionisation energy": 7.79}, "notes": ["No form of PMe3⁻ was found that holds its electron and lies less than 1 eV above PMe3, in ωB97X-D3(BJ) and without zero-point energy."]}], "thresholds": [{"bond dissociation energy at 0 K": "MoCl4(PMe3)2 → MoCl4(PMe3) + PMe3", "eV": {"ωB97M-V": 1.34, "PBE0-D3(BJ)": 1.41, "r²SCAN-D4": 1.3, "B2GP-PLYP-D3(BJ)": 1.5}, "agreement": "They agree on its sign, and span 0.20 eV (15% of ωB97M-V's).", "of_which_eV": {"zero-point": -0.06, "spin–orbit": 0.0}}, {"dissociative ionisation": "e⁻ + MoCl4(PMe3)2 → MoCl4(PMe3)⁺ + PMe3 + 2 e⁻", "eV": {"ωB97M-V": 9.51, "PBE0-D3(BJ)": 9.35, "r²SCAN-D4": 9.07, "B2GP-PLYP-D3(BJ)": 9.29}, "agreement": "They agree on its sign, and span 0.44 eV (5% of ωB97M-V's).", "of_which_eV": {"zero-point": -0.04, "spin–orbit": 0.0}, "dissociation_energy_of_MoCl4(PMe3)2⁺_into_these_in_ωB97M-V_eV": 2.11}, {"dissociative ionisation": "e⁻ + MoCl4(PMe3)2 → MoCl4(PMe3) + PMe3⁺ + 2 e⁻", "eV": {"ωB97M-V": 9.13, "PBE0-D3(BJ)": 8.99, "r²SCAN-D4": 8.81, "B2GP-PLYP-D3(BJ)": 9.18}, "agreement": "They agree on its sign, and span 0.37 eV (4% of ωB97M-V's).", "of_which_eV": {"zero-point": -0.07, "spin–orbit": 0.0}, "dissociation_energy_of_MoCl4(PMe3)2⁺_into_these_in_ωB97M-V_eV": 1.73}, {"dissociative attachment": "e⁻ + MoCl4(PMe3)2 → MoCl4(PMe3)⁻ + PMe3", "eV": {"ωB97M-V": -1.49, "PBE0-D3(BJ)": -1.17, "r²SCAN-D4": -1.19, "B2GP-PLYP-D3(BJ)": -1.06}, "agreement": "They agree on its sign, and span 0.43 eV (29% of ωB97M-V's).", "of_which_eV": {"zero-point": -0.09, "spin–orbit": 0.01}, "dissociation_energy_of_MoCl4(PMe3)2⁻_into_these_in_ωB97M-V_eV": 1.41}, {"ion pair": "e⁻ + MoCl4(PMe3)2 → MoCl4(PMe3)⁻ + PMe3⁺ + e⁻", "eV": {"ωB97M-V": 6.31, "PBE0-D3(BJ)": 6.4, "r²SCAN-D4": 6.33, "B2GP-PLYP-D3(BJ)": 6.62}, "agreement": "They agree on its sign, and span 0.31 eV (5% of ωB97M-V's).", "of_which_eV": {"zero-point": -0.1, "spin–orbit": 0.01}}]}], "notes": ["In ωB97M-V the lowest dissociative ionisation here is e⁻ + MoCl4(PMe3)2 → MoCl4(PMe3) + PMe3⁺ + 2 e⁻, at 9.13 eV. Another is lower in B2GP-PLYP-D3(BJ).", "In ωB97M-V the lowest dissociative attachment here is e⁻ + MoCl4(PMe3)2 → MoCl4(PMe3)⁻ + PMe3, at -1.49 eV. It's the lowest in the other methods too."]}, "structures": [{"species": "MoCl4(PMe3)2", "spin": "triplet", "⟨S²⟩_in_ωB97M-V": 2.01, "spins_relaxed": ["singlet", "triplet"], "electronic_energies_of_other_low_spins_over_this_one_eV": {"singlet": {"ωB97M-V": 0.41, "PBE0-D3(BJ)": 0.41, "r²SCAN-D4": 0.48, "B2GP-PLYP-D3(BJ)": 0.41, "note": "This is a mixture of spins (⟨S²⟩ is 1.00 in ωB97M-V), so the pure singlet's gap may differ much. It's probably about twice as large."}}, "in_ωB97X-D3(BJ)": {"parts": [{"part": "Mo", "count": 1, "Hirshfeld_charge_e": 0.45, "Hirshfeld_spin": 1.56}, {"part": "Cl", "count": 2, "distances_Å": {"Mo–Cl": 2.327}, "Hirshfeld_charge_e": -0.25, "Hirshfeld_spin": 0.09}, {"part": "Cl", "count": 2, "distances_Å": {"Mo–Cl": 2.34}, "Hirshfeld_charge_e": -0.25, "Hirshfeld_spin": 0.08}, {"part": "PMe3", "count": 2, "distances_Å": {"Mo–P": 2.511}, "Hirshfeld_charge_e": 0.28, "Hirshfeld_spin": 0.05}], "angles_degrees": {"Cl–Mo–Cl": [90, 179], "Cl–Mo–P": [86, 90, 91, 93], "P–Mo–P": [175]}, "zero_point_energy_eV": 6.454, "atoms_Å": "Mo 0.000 0.000 0.000; Cl 1.736 0.432 -1.488; Cl -1.050 -1.329 -1.614; Cl -1.715 -0.475 1.520; Cl 1.024 1.366 1.582; C 0.208 -3.539 0.745; P 1.164 -2.015 0.945; C 2.783 -2.375 0.217; C 1.464 -1.894 2.727; H 0.069 -3.738 -0.326; H -0.783 -3.392 1.197; H 0.717 -4.389 1.224; H 3.235 -3.268 0.675; H 2.661 -2.528 -0.864; H 3.440 -1.506 0.362; H 2.132 -1.044 2.921; H 0.506 -1.698 3.229; H 1.910 -2.821 3.115; C -3.125 1.591 -0.910; P -1.341 1.903 -0.941; C -0.969 2.248 -2.679; C -1.128 3.486 -0.086; H -3.677 2.418 -1.379; H -3.448 1.465 0.132; H -3.325 0.653 -1.447; H -1.105 1.322 -3.255; H 0.083 2.553 -2.766; H -1.625 3.038 -3.074; H -1.401 3.358 0.970; H -1.749 4.271 -0.542; H -0.068 3.773 -0.128"}}, {"species": "MoCl4(PMe3)2⁺", "spin": "doublet", "⟨S²⟩_in_ωB97M-V": 0.76, "spins_relaxed": ["doublet", "quartet"], "starts_relaxed": {"by the learned potential": 44, "by DFT": 5}, "in_ωB97X-D3(BJ)": {"parts": [{"part": "Mo", "count": 1, "Hirshfeld_charge_e": 0.53, "Hirshfeld_spin": 0.83}, {"part": "Cl", "count": 2, "distances_Å": {"Mo–Cl": 2.293}, "Hirshfeld_charge_e": -0.14, "Hirshfeld_spin": 0.04}, {"part": "Cl", "count": 2, "distances_Å": {"Mo–Cl": 2.272}, "Hirshfeld_charge_e": -0.09, "Hirshfeld_spin": 0.05}, {"part": "PMe3", "count": 2, "distances_Å": {"Mo–P": 2.5}, "Hirshfeld_charge_e": 0.47, "Hirshfeld_spin": -0.01}], "angles_degrees": {"Cl–Mo–Cl": [82, 92, 118, 138], "Cl–Mo–P": [78, 79, 80, 137], "P–Mo–P": [140]}, "zero_point_energy_eV": 6.503, "atoms_Å": "Mo 0.000 0.000 0.000; Cl 2.113 -0.516 -0.726; Cl -0.418 0.059 -2.253; Cl -1.961 -1.076 0.402; Cl 0.819 1.383 1.607; C 0.599 -3.337 0.939; P 0.736 -1.699 1.680; C 2.424 -1.555 2.294; C -0.286 -1.691 3.170; H 1.262 -3.395 0.065; H -0.436 -3.526 0.625; H 0.901 -4.095 1.676; H 2.555 -2.281 3.110; H 3.142 -1.768 1.494; H 2.602 -0.542 2.676; H -0.206 -0.710 3.659; H -1.334 -1.897 2.928; H 0.088 -2.464 3.857; C -2.994 1.709 -1.292; P -1.584 1.925 -0.191; C -0.679 3.362 -0.795; C -2.320 2.377 1.396; H -3.659 2.577 -1.171; H -3.539 0.792 -1.032; H -2.660 1.644 -2.334; H -0.272 3.141 -1.792; H 0.144 3.609 -0.111; H -1.365 4.220 -0.865; H -2.902 1.528 1.781; H -2.996 3.232 1.241; H -1.548 2.653 2.123"}}, {"species": "MoCl4(PMe3)2⁻", "spin": "quartet", "⟨S²⟩_in_ωB97M-V": 3.77, "spins_relaxed": ["doublet", "quartet"], "electronic_energies_of_other_low_spins_over_this_one_eV": {"doublet": {"ωB97M-V": 0.54, "PBE0-D3(BJ)": 0.55, "r²SCAN-D4": 0.56, "B2GP-PLYP-D3(BJ)": 0.56, "note": "This is a mixture of spins (⟨S²⟩ is 1.51 in ωB97M-V), so the pure doublet's gap may differ much."}}, "starts_relaxed": {"by the learned potential": 44, "by DFT": 6}, "in_ωB97X-D3(BJ)": {"parts": [{"part": "Mo", "count": 1, "Hirshfeld_charge_e": 0.3, "Hirshfeld_spin": 2.4}, {"part": "Cl", "count": 2, "distances_Å": {"Mo–Cl": 2.424}, "Hirshfeld_charge_e": -0.37, "Hirshfeld_spin": 0.11}, {"part": "Cl", "count": 2, "distances_Å": {"Mo–Cl": 2.437}, "Hirshfeld_charge_e": -0.36, "Hirshfeld_spin": 0.1}, {"part": "PMe3", "count": 2, "distances_Å": {"Mo–P": 2.497}, "Hirshfeld_charge_e": 0.09, "Hirshfeld_spin": 0.08}], "angles_degrees": {"Cl–Mo–Cl": [90, 178], "Cl–Mo–P": [85, 90, 91, 92, 93], "P–Mo–P": [176]}, "zero_point_energy_eV": 6.416, "atoms_Å": "Mo 0.000 0.000 0.000; Cl 1.785 0.467 -1.572; Cl -1.136 -1.346 -1.684; Cl -1.752 -0.531 1.608; Cl 1.096 1.402 1.648; C 0.273 -3.554 0.675; P 1.173 -1.998 0.930; C 2.833 -2.328 0.268; C 1.421 -1.936 2.727; H 0.154 -3.716 -0.406; H -0.732 -3.431 1.105; H 0.789 -4.409 1.141; H 3.290 -3.219 0.726; H 2.754 -2.454 -0.821; H 3.458 -1.441 0.449; H 2.039 -1.058 2.962; H 0.438 -1.787 3.195; H 1.894 -2.856 3.107; C -3.128 1.648 -0.804; P -1.334 1.899 -0.919; C -1.056 2.204 -2.687; C -1.060 3.518 -0.142; H -3.689 2.478 -1.262; H -3.398 1.537 0.256; H -3.364 0.700 -1.308; H -1.253 1.264 -3.222; H 0.003 2.456 -2.835; H -1.704 3.009 -3.070; H -1.281 3.429 0.932; H -1.682 4.306 -0.597; H 0.006 3.771 -0.235"}}], "notes_on_the_results": {"doubts": ["ωB97M-V lies 0.34 eV outside the other functionals' range for the vertical ionisation energy, so the main value is unsure. In smaller compounds of transition metals where it did so, CCSD(T) usually lay towards the others."]}, "run_times": ["ωB97X-D3(BJ) relaxations of a neutral species, with its vibrations, and its single points in four functionals and with spin–orbit coupling, and its ions at that structure, its Hartree–Fock orbitals and its dipole in small fields, in PySCF, 3 runs (18 to 31 atoms): 3,352 to 7,625 s each on 16 vCPUs (AMD EPYC, Intel Xeon).", "search over the ions' shapes, conformers and spins, with the learned potential OrbMol-v2, 4 runs (13 to 31 atoms): 29 to 431 s each on 4 vCPUs (AMD EPYC, Intel Xeon).", "ωB97X-D3(BJ) relaxations of a cation, with its vibrations, and its single points in four functionals and with spin–orbit coupling, in PySCF, 3 runs (18 to 31 atoms): 2,161 to 9,836 s each on 16 vCPUs (AMD EPYC, Intel Xeon).", "ωB97X-D3(BJ) relaxations of an anion, with its vibrations, and its single points in four functionals and with spin–orbit coupling, in PySCF, 3 runs (18 to 31 atoms): 4,602 to 11,827 s each on 16 vCPUs (AMD EPYC, Intel Xeon).", "ωB97X-D3(BJ) relaxations of a neutral species, with its vibrations, and its single points in four functionals and with spin–orbit coupling, and its ions at that structure, its Hartree–Fock orbitals and its dipole in small fields, in PySCF, 2 runs (1 to 13 atoms): 20 to 248 s each on 4 vCPUs (AMD EPYC).", "ωB97X-D3(BJ) relaxations of a cation, with its vibrations, and its single points in four functionals and with spin–orbit coupling, in PySCF, 2 runs (1 to 13 atoms): 14 to 298 s each on 4 vCPUs (AMD EPYC).", "ωB97X-D3(BJ) relaxations of an anion, with its vibrations, and its single points in four functionals and with spin–orbit coupling, in PySCF (1 atoms): 13 s on 4 vCPUs (AMD EPYC).", "ωB97X-D3(BJ) relaxations of an anion, in PySCF (13 atoms): 48 s on 4 vCPUs (AMD EPYC)."]}